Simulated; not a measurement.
{"material": "4 layers of MoS₂, stacked as AbA CaC AbA BaB", "series": ["4 layers of MoS₂: the stacking changes"], "method": "Plane-wave PAW DFT in VASP, with static nuclei and a dipole correction, for a free-standing stack. It's relaxed in r²SCAN+rVV10 at 380 eV and 12×12 k-points, and again in each of rev-vdW-DF2, optB86b-vdW and LDA, on that method's own lattice. The lattice is the lone layer's. HSE06-D3(BJ) gives single points on the r²SCAN+rVV10 structures, at 350 eV and 6×6 k-points. Levels are generalised Kohn–Sham ones, on the mesh and the lines of symmetry, or for HSE06 on its mesh and at the main method's edges and valleys. Spin–orbit coupling is left out unless it's named, and starts with spin were tried in r²SCAN+rVV10. Each layer's type of structure is assumed, and it may never have been made in that form. The stacking is chosen, and keeps its threefold symmetry. It needn't be the lowest. The FFT grids are set by hand, so that compared runs share them, and VASP warns wherever one is under its accurate size.", "definitions": "A stacking's letters are its planes' sites from the bottom, with capitals for the anions and a space between layers. Two layers are parallel if the sites run the same way from the first plane of each to its second. The binding energy is against the layers alone on the same lattice, per area of one interface, and a spacing is between the facing planes of atoms. The potential's step is the electrostatic potential in the vacuum above less that below, and so is positive where the dipole points up. An electron's vacuum level is that much higher below than above. The polarisation is the dipole per area, which is ε₀ times the step. The moved electrons are those that cross the middle of a gap as the layers are put together.", "known_errors": ["Against measurements, r²SCAN+rVV10's mean absolute error, as a share of their mean, is 16% for the steps of BN's and four dichalcogenides' parallel stacks of 2 to 6 layers (chiefly Wang et al., arXiv:2108.07659, and Cao et al., arXiv:2407.20303; 14 values, mostly too low; 18% in changes between like cases, with 13 of 16 the right way; mark met); 0.3% for hexagonal layers' lattice constants, against their bulk crystals' (11 values, mostly too high; 2.2% in changes between like cases, with 53 of 53 the right way; mark met); 1.6% for the distances between layers' middles, against their bulk crystals' (13 values, mostly too high; 3.4% in changes between like cases, with 67 of 67 the right way; mark met). The marks are our own, and were set beforehand.", "r²SCAN+rVV10's steps are 10% off measured ones in bilayers and 20% in thicker stacks, for BN and dichalcogenides. It puts MoS₂'s above those of WS₂, MoSe₂ and WSe₂, where the one study of all four puts it lowest.", "The LDA has no long-range dispersion. Its binding energies in an early sample of bilayers differ from r²SCAN+rVV10's by 34% (144 cases, mostly below, and 50% at worst).", "Band edges and gaps weren't checked against measurements. These methods' gaps, HSE06's included, are usually under a free layer's quasiparticle gap."], "layers": [{"layer": "MoS₂", "structure": "trigonal prismatic (H)", "r²SCAN+rVV10": {"own_lattice_constant_A": 3.171, "strain_percent": 0.0, "size_of_its_own_step_V": 0.0}}], "each_layer_against_the_one_below": ["parallel", "parallel", "antiparallel"], "lattice_constant_A": {"r²SCAN+rVV10": 3.171, "rev-vdW-DF2": 3.163, "optB86b-vdW": 3.161, "LDA": 3.12}, "binding_energy_meV_per_A2": {"r²SCAN+rVV10": 22.12, "LDA": 12.72}, "spacings_from_the_bottom_A": {"r²SCAN+rVV10": [3.1, 3.093, 3.118], "rev-vdW-DF2": [3.019, 3.018, 3.041], "optB86b-vdW": [3.037, 3.036, 3.059], "LDA": [2.895, 2.897, 2.926]}, "potential's_step_mV": {"r²SCAN+rVV10": -0.7, "rev-vdW-DF2": -0.2, "optB86b-vdW": -0.2, "LDA": 0.7, "HSE06-D3(BJ)": -1.0}, "methods_agree_on_its_sign": "too small to tell", "polarisation_pC_per_m": {"r²SCAN+rVV10": -0.006, "rev-vdW-DF2": -0.002, "optB86b-vdW": -0.002, "LDA": 0.006, "HSE06-D3(BJ)": -0.009}, "rise_of_the_mean_potential_at_the_atoms_from_each_layer_to_the_next_mV": {"r²SCAN+rVV10": [61.8, -55.7, -8.5], "rev-vdW-DF2": [70.1, -62.0, -10.3], "rev-vdW-DF2 with spin–orbit coupling": [70.0, -62.0, -10.3], "optB86b-vdW": [65.5, -58.3, -9.2], "LDA": [94.5, -81.7, -15.3], "HSE06": [56.4, -51.1, -7.5]}, "electrons_moved_up_across_each_gap_1e12_per_cm2": {"r²SCAN+rVV10": [-1.82, 1.79, 0.05]}, "gap_eV": {"r²SCAN+rVV10": 1.121, "rev-vdW-DF2": 0.989, "rev-vdW-DF2 with spin–orbit coupling": 0.965, "optB86b-vdW": 1.021, "LDA": 0.861, "HSE06": 1.532}, "valence_and_conduction_edges_against_the_vacuum_above_eV": {"r²SCAN+rVV10": [-5.564, -4.443], "rev-vdW-DF2": [-5.576, -4.587], "rev-vdW-DF2 with spin–orbit coupling": [-5.573, -4.608], "optB86b-vdW": [-5.548, -4.527], "LDA": [-5.476, -4.616], "HSE06": [-5.801, -4.269]}, "their_places": {"r²SCAN+rVV10": ["Γ, with 10%, 36%, 43% and 11% on the layers from the bottom", "K, with 0%, 100%, 0% and 0% on the layers from the bottom"], "rev-vdW-DF2 with spin–orbit coupling": ["Γ, with 9%, 36%, 43% and 11% on the layers from the bottom", "0.53 of the way from Γ to K, with 14%, 45%, 31% and 10% on the layers from the bottom"], "HSE06": ["Γ, with 10%, 37%, 42% and 11% on the layers from the bottom", "K, with 0%, 100%, 0% and 0% on the layers from the bottom"]}, "r²SCAN+rVV10_structure": {"cell_A": [[2.7463, -1.5856, 0.0], [2.7463, 1.5856, 0.0], [0.0, 0.0, 37.0]], "fractional_positions": {"S": "0.0000 0.0000 0.2058; 0.0000 0.0000 0.2900; 0.6667 0.6667 0.3738; 0.6667 0.6667 0.4581; 0.0000 0.0000 0.5417; 0.0000 0.0000 0.6259; 0.3333 0.3333 0.7102; 0.3333 0.3333 0.7945", "Mo": "0.3333 0.3333 0.2479; 0.0000 0.0000 0.4160; 0.3333 0.3333 0.5838; 0.0000 0.0000 0.7523"}}, "run_times": ["r²SCAN+rVV10 relaxation in VASP, 3 runs (3 atoms): 91 to 117 s each on 8 vCPUs (AMD EPYC).", "r²SCAN+rVV10 relaxation in VASP (12 atoms): 533 s on 16 vCPUs (AMD EPYC).", "r²SCAN+rVV10 single point and bands in VASP (12 atoms): 178 s on 32 vCPUs (AMD EPYC).", "rev-vdW-DF2 relaxation in VASP, 3 runs (3 to 12 atoms): 54 to 523 s each on 8 vCPUs (AMD EPYC).", "rev-vdW-DF2 single point and bands in VASP (12 atoms): 105 s on 16 vCPUs (Intel Xeon).", "rev-vdW-DF2 single point and bands with spin–orbit coupling in VASP (12 atoms): 784 s on 32 vCPUs (AMD EPYC).", "optB86b-vdW relaxation in VASP, 3 runs (3 to 12 atoms): 58 to 520 s each on 8 vCPUs (AMD EPYC).", "optB86b-vdW single point and bands in VASP (12 atoms): 151 s on 16 vCPUs (Intel Xeon).", "LDA relaxation in VASP, 3 runs (3 to 12 atoms): 29 to 756 s each on 8 vCPUs (AMD EPYC).", "LDA single point and bands in VASP (12 atoms): 154 s on 16 vCPUs (AMD EPYC).", "r²SCAN+rVV10 single points with spin in VASP (12 atoms): 894 s on 16 vCPUs (AMD EPYC).", "r²SCAN+rVV10 single points of the layers, together and alone, in VASP (12 atoms): 292 s on 16 vCPUs (AMD EPYC).", "HSE06-D3(BJ) single point in VASP (12 atoms): 1,373 s on 32 vCPUs (AMD EPYC)."]}